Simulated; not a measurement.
{"formula": "Y2Zn3Ge", "space_group": "Pmm2", "property": "orbital make-up of the electronic states", "method": {"name": "r²SCAN, with Löwdin's projections of the states", "program": "our DFT code", "known_error": "In our tests on 61 crystals, our DFT code and VASP agreed within 0.05 eV on a centre and 1 point on a share nine times in ten, but another choice of orbitals often changes a share by 10 to 60% of itself, and typically moves a centre by 0.1 eV, or by 0.3 for an early metal's d and 0.7 for a metal's p."}, "notes": ["Our DFT code projects the states on free atoms' orbitals, made orthogonal by Löwdin's method, and our own script averages over energy, so counts and shares are approximate.", "A shell's centre is the mean energy of the middle 80% of its filled states, over all its element's atoms, and its marks are the means around their 10% and 90% points. Its count includes its share of the bonds, so a formally empty shell has one too.", "In our tests against measurement (in arXiv:1505.05245 and arXiv:2007.11150), r²SCAN put the d states of Zn and Cd 1.6 to 3.2 eV too high.", "Energies are from the Fermi level, and states are counted down to −17 eV. A shell may have gaps between its marks, so its centre is a mean and needn't be a level. Weight in a distant band can pull a mark far out, and the centre too.", "Densities of states are of both spins, and are converged to about 5%, except beside narrow peaks and in dips. Those at the Fermi level are averaged over about 0.1 eV, so beside a steep edge they take in its tail.", "The rest of the states lies in shells that aren't named, such as most elements' outer s, or in no orbital, as between the atoms. Most metals' empty p shells aren't projected on, so their neighbours' counts and shares take in part of that weight.", "The d shell of Y is wide enough to take in part of the neighbours' states, so its weight in the filled states and at the Fermi level can be too high."], "values": {"filled_shells": {"Y 4d": {"electrons_per_atom": 2.4, "centre_eV": -2.01, "lower_mark_eV": -6.5, "upper_mark_eV": -0.2}, "Zn 3d": {"electrons_per_atom": 9.9, "centre_eV": -7.44, "lower_mark_eV": -7.9, "upper_mark_eV": -7.0}, "Ge 4s": {"electrons_per_atom": 1.5, "centre_eV": -8.9, "lower_mark_eV": -10.1, "upper_mark_eV": -4.2}, "Ge 4p": {"electrons_per_atom": 3.6, "centre_eV": -2.66, "lower_mark_eV": -5.9, "upper_mark_eV": -0.8}}, "states_at_the_fermi_level_per_eV_per_atom": 0.51, "mean_states_per_eV_per_atom_in_ranges_from_the_fermi_level": {"−1.5 to 0 eV": 0.54, "−0.3 to 0 eV": 0.5, "0 to 0.3 eV": 0.6, "0 to 1.5 eV": 0.43}, "shares_at_the_fermi_level_percent": {"Y 4d": 69, "Ge 4p": 4, "Zn 3d": 1, "the rest": 26}, "states_at_the_fermi_level_per_eV_per_atom_of_its_element": {"Y 4d": 1.05, "Zn 3d": 0.014, "Ge 4s": 0.009, "Ge 4p": 0.12}}, "structure": {"cell": {"a": 3.923, "b": 4.201, "c": 7.394}, "sites": [["Y", "1a", 0, 0, 0], ["Y", "1b", 0, 0.5, 0.478], ["Zn", "1c", 0.5, 0, 0.3273], ["Zn", "1c", 0.5, 0, 0.6569], ["Zn", "1d", 0.5, 0.5, 0.8175], ["Ge", "1d", 0.5, 0.5, 0.1506]], "relaxed_in": "r²SCAN", "starting_structure": "a calculated one, made by putting other elements into a structure from the Materials Project or the Crystallography Open Database and relaxing it with the learned potential PET-OMat"}, "ground_state": {"method": "r²SCAN", "program": "our DFT code", "energy_above_hull_meV_per_atom": 37, "magnetic_order": "none"}, "notes_on_the_results": {"notes": ["Within 1.5 eV of the Fermi level the density of states, per eV and atom and averaged over about 0.1 eV, is highest (0.64) at −0.60 eV. It stays above half of that from −2.28 to +1.38 eV, which reaches beyond those 1.5 eV. Within 1.5 eV of the Fermi level it is lowest (0.20) at the upper end of that range.", "The remaining notes are on the crystal's structure and ground state.", "Another structure of this formula, one from Alexandria in space group Fmmm, lies 17 meV per atom below the crystal."]}, "run_times": {"this_property": ["Our DFT code, r²SCAN single point with density of states (6 atoms, 405 k-points, 2,448-point k-mesh for the density of states): 30 s on 16 vCPUs (AMD EPYC)."]}}